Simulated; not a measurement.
{"formula": "Nb3Al", "space_group": "Pm-3n", "property": "sound speeds, the Debye temperature, and rough estimates of the thermal conductivity", "method": {"name": "Christoffel's equation for sound, starting from the crystal as relaxed in AM05", "program": "VASP 6.6.1", "run_in": "AM05", "by_quantity": ["Debye temperature, longitudinal speed of sound, transverse speed of sound: AM05, from the elastic constants"], "in_general": "The elastic constants, from strained cells in the ground state's own method, give the speeds and the Debye temperature. Cahill's model gives the conductivity of a glass, and Slack's formula a rough one for the crystal, with no scattering calculated and the anharmonicity guessed from Poisson's ratio. In our test on 51 measured crystals, with r²SCAN's elastic constants, Slack's was typically off by a factor of 2.6, either way. The ground state's own program gives the stresses. Our own scripts fit the elastic constants to them, and apply the published formulas."}, "values": {"longitudinal_sound_speed_of_a_polycrystal_in_km/s": 5.46, "shear_sound_speed_of_a_polycrystal_in_km/s": 2.23, "Debye_mean_of_the_sound_speeds_in_km/s": 2.42, "highest_sound_speed_in_any_direction_in_km/s": 6.13, "lowest_sound_speed_in_any_direction_in_km/s": 1.66, "acoustic_impedance_of_a_polycrystal_in_MRayl": 40.8, "Debye_temperature_from_the_elastic_constants_in_K": 280, "least_lattice_thermal_conductivity_at_300_K_by_Cahill's_model_in_W/(m_K)": 0.75, "lattice_thermal_conductivity_at_300_K_by_Slack's_formula_in_W/(m_K)": null}, "structure": {"cell": {"a": 5.138}, "sites": [["Nb", "6c", 0.25, 0, 0.5], ["Al", "2a", 0, 0, 0]], "relaxed_in": "AM05", "starting_structure": "a calculated one from the Materials Project"}, "notes_on_the_results": {"notes": ["Sound, from the elastic constants by VASP's AM05: in a polycrystal 5.46 km/s lengthwise and 2.23 in shear, from a bulk modulus of 173 GPa, a shear modulus of 37.1 GPa and a density of 7.48 g/cm³. Its acoustic impedance is 40.8 MRayl.", "The three waves' speeds in km/s are 6.13, 1.66 and 1.66 along a. Over all directions they range from 1.66 to 6.13.", "Debye temperature: 280 K, from a mean speed of 2.42 km/s, which is over the single crystal's directions and weights the slowest waves most.", "Cahill's model gives 0.75 W/(m K) at 300 K for the conductivity that its lattice would have as a glass, which is roughly the least that it could have.", "In AM05 it is a metal, whose electrons carry and scatter heat, so Slack's estimate is left out."]}, "run_times": {"this_calculation": ["The learned potential PET-OMat, finite-difference Hessian to precondition DFT's relaxation, 2 runs (8 atoms): 11 s each on 4 vCPUs (AMD EPYC).", "VASP, AM05 relaxation in a fixed cell for the elastic constants, 2 runs (8 atoms, 13×13×13 k-mesh): 18 min (6 steps) and 24 min (5 steps) on 16 vCPUs.", "Together these used 11 vCPU-hours."]}}